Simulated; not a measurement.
{"formula": "Ce2Pt9Al16", "space_group": "Immm", "property": "a calculation that gave no result", "of": {"calculation": "small strains"}, "method": {"name": "small strains, for the crystal as relaxed in r²SCAN", "program": "The DFT code for the ground state"}, "notes": ["The remaining notes are on the crystal's structure and ground state.", "r²SCAN leaves the 4f electron of trivalent Ce at the Fermi level, which can make an insulator a metal. A partly filled 4f shell has several states in r²SCAN, and a calculation can end in one that is up to 0.1 eV per atom above the lowest.", "r²SCAN can give a metal moments that are too large, or that the real one lacks, and can choose the wrong order."], "caution": "The crystal's structure or ground state is in some doubt; see the notes after the results.", "structure": {"cell": {"a": 4.149, "b": 11.949, "c": 18.265}, "sites": [["Ce", "4i", 0, 0, 0.2278], ["Pt", "2a", 0, 0, 0], ["Pt", "4h", 0, 0.249, 0.5], ["Pt", "4j", 0.5, 0, 0.3758], ["Pt", "8l", 0, 0.314, 0.3401], ["Al", "4g", 0, 0.3864, 0], ["Al", "4j", 0.5, 0, 0.0868], ["Al", "8l", 0, 0.1184, 0.3923], ["Al", "8l", 0, 0.1711, 0.0793], ["Al", "8l", 0, 0.3076, 0.2038]], "relaxed_in": "r²SCAN", "starting_structure": "a calculated one from the Materials Project"}, "ground_state": {"method": "r²SCAN", "program": "dft", "energy_above_hull_meV_per_atom": 3, "magnetic_order": "ferrimagnetic", "kind_of_order_is_decided_in_this_method": false}, "notes_on_the_results": {"notes": ["A strained cell's electrons did not reach self-consistency.", "The remaining notes are on the crystal's structure and ground state.", "The magnetic order is undecided, since the states that were compared may fill their orbitals differently."]}, "run_times": {"this_calculation": ["r²SCAN relaxation in a fixed cell for the elastic constants, with its SCF unconverged, 8 runs (54 atoms, 144 k-points, spin-polarised): 35 to 91 min each on 16 vCPUs, summing to 7.7 h.", "r²SCAN relaxation in a fixed cell for the elastic constants, 3 runs (54 atoms, 144 k-points, spin-polarised): from 52 min to 2.6 h (both of those: 5 steps) on 16 vCPUs, summing to 4.8 h.", "Together these used 200 vCPU-hours."]}}